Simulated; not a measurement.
{"formula": "WRu7", "space_group": "P-6m2", "property": "dilute substitutional solute", "of": {"solute": "Au"}, "method": {"name": "r²SCAN supercell, relaxed in a fixed cell and corrected for its strain", "program": "dft", "known_error": "In pure non-magnetic metals, plain r²SCAN missed 22 measured heats of solution by 0.13 eV on average and up to 0.5, 32 changes of volume by 0.6 Å³ and up to 3.8, with transition metals' the worst, and 18 bindings with a vacancy by 0.07 eV and up to 0.2, and all three heats at saturation were 0.3 to 0.7 eV too high; no compound was checked."}, "notes": ["One atom of Au took the place of one of Ru or W in a supercell of 48 atoms that repeats every 9.4 Å, and the atoms were relaxed in the fixed cell. Each of four unlike sites was calculated.", "No site between the atoms was calculated. Each relaxation kept its starting symmetry, so a lower form with less would have been missed. Zero-point motion and the entropy of vibrations are left out.", "An element's sites are numbered in the order in which the structure lists them.", "The values leave out spin–orbit coupling."], "structure": {"cell": {"a": 5.44, "c": 4.299}, "sites": [["W", "1a", 0, 0, 0], ["Ru", "1d", "1/3", "2/3", 0.5], ["Ru", "3j", 0.4966, 0.5034, 0], ["Ru", "3k", 0.8309, 0.1691, 0.5]], "relaxed_in": "r²SCAN", "starting_structure": "an ordered model of a disordered alloy, made by putting other elements into a structure from the Materials Project or the Crystallography Open Database and relaxing it with the learned potential PET-OMat"}, "values": {"replaces": "Ru", "site": ["Ru", "3k", 0.8309, 0.1691, 0.5], "heat_of_solution_from_its_element_eV": 0.91, "chemical_potential_of_the_replaced_atom_for_that_heat_from_its_element_eV": -0.01, "heat_of_solution_at_saturation_eV": 0.91, "change_of_volume_Å3_per_solute_atom": 3.0}, "ground_state": {"method": "r²SCAN", "program": "dft", "energy_above_hull_meV_per_atom": 0, "magnetic_order": "none"}, "notes_on_the_results": {"notes": ["Its heat of solution on Ru3 is 0.91 eV, counted from fcc Au (space group Fm-3m). That is for the growth of the host that favours the solute most, with a chemical potential, counted from the element at 0 K, of −0.01 eV for Ru, in equilibrium with solid W₃Ru₁₃ from our own calculations. It would be 0.91 eV on Ru2, 1.27 eV on Ru1 and 1.62 eV on W, in the growth that favours each. So those differences aren't site preferences. In a growth in which the host is poorest in Ru, the Au prefers the site of Ru3 to that of W by 0.82 eV. In a growth in which the host is poorest in W, the Au prefers the site of Ru3 to that of W by 0.70 eV. None of the compounds of Au that were calculated would form first in that growth, so the heat at saturation is the same. The higher that is, the less dissolves.", "Relaxing moves the nearest atoms: 10 Ru by 0.03 Å outwards on average; 2 W by 0.07 Å outwards on average. By the cell's stress and the host's bulk modulus, each atom of Au would swell the crystal by 3.0 Å³, or 22% of a mean atom's volume. No moment was put on the solute."]}, "run_times": {"this_property": ["Choice of a supercell: 3 s on 16 vCPUs (AMD EPYC).", "r²SCAN single point, 3 runs (8 atoms, 1,296 k-points): 21 to 28 s each on 4 vCPUs, summing to 70 s.", "r²SCAN single point, 8 runs (48 atoms): from 51 s (3×3×3 k-mesh, spin-polarised) to 3.7 min (6×6×6 k-mesh) on 16 vCPUs (AMD EPYC), summing to 14 min.", "r²SCAN relaxation in a fixed cell, 8 runs (48 atoms, 3×3×3 k-mesh): from 25 s (4 steps) to 82 s (6 steps) on 16 vCPUs, summing to 6.4 min.", "Together these used 5.6 vCPU-hours.", "Its runs, timed or not, include those on the perfect crystal, but not any shared ones behind its elements' energies and its competing phases."]}}